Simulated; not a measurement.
{"formula": "AcCoH6", "space_group": "R-3m", "property": "spin–orbit splittings at the band edges", "method": {"name": "r²SCAN with spin–orbit coupling", "program": "dft", "known_error": "In our tests on 11 semiconductors with no atom heavier than tellurium, r²SCAN's split-off energies were typically 5% under the measured ones (in Carrier and Wei, arXiv:cond-mat/0403409), while its gaps are usually too narrow, and its spin splittings have had only one test against measurement (Sakano et al., arXiv:1205.3005)."}, "notes": ["The bands, and so the gap, were made self-consistent with spin–orbit coupling, with no atom moved.", "The crystal has an inversion, which with time reversal keeps every level twofold, so no band's spins are split.", "Coordinates of k are in the reciprocal axes of the conventional cell.", "The remaining notes are on the crystal's structure and ground state.", "The gap in r²SCAN is typically 20 to 30% too narrow, by our tests."], "values": {"r²SCAN_gap_without_the_coupling_eV": 2.19, "r²SCAN_gap_with_the_coupling_eV": 2.19, "valence_top_at": "near k = (0.31, 0.01, 1.21)", "conduction_bottom_at": "zone-boundary point k = (0, 0.5, 1)", "valence_spin_splitting_meV": 0, "valence_spin_splitting_coefficient_α_eV_Å": 0, "conduction_spin_splitting_meV": 0, "conduction_spin_splitting_coefficient_α_eV_Å": 0}, "structure": {"cell": {"a": 4.683, "c": 11.706}, "sites": [["Ac", "3a", 0, 0, 0], ["Co", "3b", 0, 0, 0.5], ["H", "18h", 0.1572, 0.8428, 0.4294]], "relaxed_in": "r²SCAN", "starting_structure": "a calculated one from the Alexandria database"}, "ground_state": {"method": "r²SCAN", "program": "dft", "energy_above_hull_meV_per_atom": 0, "magnetic_order": "none"}, "notes_on_the_results": {"notes": ["Without the coupling, neither edge is a threefold level that lies clear of the other bands, so no split-off energy is given."]}, "run_times": {"this_property": ["r²SCAN+SOC single point with band energies (8 atoms, 5×5×5 k-mesh, with a search for the band edges over many further k-points): 17 s on 16 vCPUs (AMD EPYC)."]}}